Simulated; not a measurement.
{"formula": "C12H18MoN4O4", "space_group": "Cc", "property": "effective masses", "method": {"name": "r²SCAN+rVV10 without spin–orbit coupling or phonons, as the bare bands' conductivity masses, averaged over each edge's carriers at 300 K", "program": "The DFT code and BoltzTraP2 26.3.1"}, "notes": ["A carrier's mass is the harmonic mean over directions.", "The distance to the next band is the least at one k-point, among the states within 0.1 eV of the edge.", "A density-of-states mass gives the effective density of states at 300 K, and can lie under the conductivity mass where a band isn't parabolic.", "Values are capped at 50 mₑ. A heavier mass is only rough, and the interpolation's noise can make it far too light.", "Coordinates of k are in the reciprocal axes of the conventional cell.", "The remaining notes are on the crystal's structure and ground state.", "In a crystal of molecules, the gap in r²SCAN+rVV10 was typically 35 to 45% narrower than by G₀W₀ in our tests."], "values": {"electron_mass_mₑ": "over 50", "electron_masses_by_direction_mₑ": {"at 3° from a": "over 50", "along b": "over 50", "at 3° from the normal to the ab plane": "over 50"}, "electron_density_of_states_mass_mₑ": 23, "effective_density_of_conduction_states_at_300_K_per_cm3": 2.7e+21, "conduction_bottom_at": "zone-boundary point k = (0.5, 0.5, −0.5)", "distance_to_the_next_conduction_band_eV": 0.0, "hole_mass_mₑ": 6.0, "hole_masses_by_direction_mₑ": {"along a": 2.6, "along b": 8.6, "normal to the ab plane": "over 50"}, "hole_density_of_states_mass_mₑ": 10, "effective_density_of_valence_states_at_300_K_per_cm3": 8.2e+20, "valence_top_at": "zone-boundary point k = (0.5, 0.5, 0)", "distance_to_the_next_valence_band_eV": 0.0}, "structure": {"cell": {"a": 14.041, "b": 7.426, "c": 14.165, "beta": 99.35}, "sites": [["N", "4a", 0, 0.0359, 0], ["N", "4a", 0.0292, 0.0609, 0.9152], ["N", "4a", 0.2829, 0.2673, 0.5237], ["N", "4a", 0.3537, 0.2025, 0.4803], ["H", "4a", 0.022, 0.0829, 0.2845], ["H", "4a", 0.0982, 0.1925, 0.7573], ["H", "4a", 0.1045, 0.4176, 0.7982], ["H", "4a", 0.1392, 0.3612, 0.4823], ["H", "4a", 0.1779, 0.2803, 0.3021], ["H", "4a", 0.2005, 0.1554, 0.0195], ["H", "4a", 0.1773, 0.4302, 0.6481], ["H", "4a", 0.2195, 0.0868, 0.9039], ["H", "4a", 0.1991, 0.0786, 0.6491], ["H", "4a", 0.2319, 0.3174, 0.9373], ["H", "4a", 0.2759, 0.4337, 0.1275], ["H", "4a", 0.2781, 0.4586, 0.7397], ["H", "4a", 0.2878, 0.1206, 0.7511], ["H", "4a", 0.3181, -0.0053, 0.6533], ["H", "4a", 0.3648, 0.1599, 0.3366], ["H", "4a", 0.4248, 0.3268, 0.0546], ["H", "4a", 0.4273, 0.1702, 0.8796], ["H", "4a", 0.492, 0.194, 0.2754], ["Mo", "4a", 0.0004, 0.3085, 0.083], ["C", "4a", 0.0041, 0.0783, 0.3556], ["C", "4a", 0.0685, 0.2888, 0.8029], ["C", "4a", 0.0851, 0.2278, 0.9064], ["C", "4a", 0.1915, 0.194, 0.9443], ["C", "4a", 0.2035, 0.3071, 0.4603], ["C", "4a", 0.2247, 0.2678, 0.3702], ["C", "4a", 0.2556, 0.4448, 0.6626], ["C", "4a", 0.2754, 0.1071, 0.6734], ["C", "4a", 0.3195, 0.2041, 0.3867], ["C", "4a", 0.3057, 0.2813, 0.6296], ["C", "4a", 0.4547, 0.3774, -0.0057], ["C", "4a", 0.4557, 0.2994, 0.9047], ["O", "4a", 0.049, 0.3558, 0.9637], ["O", "4a", 0.0988, 0.2325, 0.1605], ["O", "4a", 0.4056, 0.3039, 0.6505], ["O", "4a", 0.487, 0.0314, 0.1075]], "relaxed_in": "r²SCAN+rVV10", "starting_structure": "a measured one from the Crystallography Open Database"}, "ground_state": {"method": "r²SCAN+rVV10", "program": "dft", "energy_above_hull_meV_per_atom": 192, "magnetic_order": "none"}, "notes_on_the_results": {"notes": ["The conduction band comes within 0.02 eV of its bottom at the zone-boundary point k = (0.5, 0.5, 0) too.", "Electrons, whose edge lies at the zone-boundary point k = (0.5, 0.5, −0.5): 65 mₑ at 3° from a, 160 along b and 700 at 3° from the normal to the ab plane, with a harmonic mean of 130. Their band comes within 0.02 eV of that edge at the zone-boundary point k = (0.5, 0.5, 0), where the gap counts as direct. Their density-of-states mass, with all bands and valleys, is 22.9 mₑ. At the edge's own wavevector, the next band lies 0.03 eV higher. Among the states within 0.1 eV of the edge, that vertical distance falls to zero.", "Holes, whose edge lies at the zone-boundary point k = (0.5, 0.5, 0): 2.63 mₑ along a, 8.64 along b and 560 normal to the ab plane, with a harmonic mean of 6.03. Their density-of-states mass, with all bands and valleys, is 10.3 mₑ. At the edge's own wavevector, the next band lies 0.16 eV lower. Among the states within 0.1 eV of the edge, that vertical distance falls to zero.", "The remaining notes are on the crystal's structure and ground state.", "Its volume ends 6% smaller than in the measured structure from which it began. The calculation leaves out thermal and zero-point expansion."], "on_the_method": {"known_error": "We have no test on crystals of molecules or on bands as narrow as its electrons' and holes', whose masses depend strongly on the functional, and whose real carriers often hop as small polarons."}}, "run_times": {"this_property": ["r²SCAN+rVV10 single point with band energies, 5 runs (78 atoms, 18 k-points): from 68 s (bands at 23 k-points) to 6.4 min (bands at 320 k-points) on 16 vCPUs, summing to 14 min.", "BoltzTraP2, band interpolation and Boltzmann transport (78 atoms, 12 bands, 400 irreducible k-points): 4 s on 4 vCPUs (AMD EPYC).", "Together these used 3.8 vCPU-hours."]}}